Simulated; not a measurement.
{"formula": "NiSi", "space_group": "Pnma", "property": "the elastic constants, and the bulk, shear and Young's moduli", "method": {"name": "small strains, starting from the crystal as relaxed in optB86b-vdW", "program": "VASP 6.6.1", "run_in": "optB86b-vdW", "as_run": ["VASP strained the relaxed crystal, in optB86b-vdW."], "in_general": "The cell is strained slightly along each independent direction, its atoms are relaxed, and the elastic constants are read from the stresses, in the ground state's own method and magnetic order. The moduli are Hill's means for a dense polycrystal at 0 K. They say how a perfect crystal gives at first, and nothing of when it yields or breaks. Our DFT code, VASP or ABINIT gives the forces and stresses, and our own scripts fit the constants to them. Outside our DFT code they also relax the atoms, and they correct VASP's stress for its cutoff."}, "notes": ["VASP strained the relaxed crystal, in optB86b-vdW."], "caution": "Some of these results are doubtful; see the notes after them.", "values": {"bulk_modulus_in_GPa": 171, "shear_modulus_in_GPa": 82, "Young's_modulus_in_GPa": 213}, "structure": {"cell": {"a": 5.166, "b": 3.353, "c": 5.586}, "sites": [["Ni", "4c", 0.0081, 0.25, 0.1882], ["Si", "4c", 0.1801, 0.25, 0.5843]], "relaxed_in": "optB86b-vdW", "starting_structure": "a measured one from the Crystallography Open Database"}, "notes_on_the_results": {"notes": ["Elastic constants in GPa (atoms relaxed under strains of about 2%, x along a and y in the plane of a and b): C₁₁ = 272, C₁₂ = 166, C₁₃ = 97.0, C₂₂ = 223, C₂₃ = 147, C₃₃ = 236, C₄₄ = 109, C₅₅ = 132, C₆₆ = 130.", "A polycrystal, by Hill's mean: bulk modulus 171 GPa, shear modulus 82.3 GPa, Young's modulus 213 GPa, Poisson's ratio 0.29. The crystal is so anisotropic that the mean is only a rough guide, since Reuss's and Voigt's bounds put the shear modulus between 69.0 and 95.5 GPa."]}, "run_times": {"this_calculation": ["The learned potential PET-OMat, finite-difference Hessian to precondition DFT's relaxation, 6 runs (8 atoms): 7 to 10 s each on 4 vCPUs (Intel Xeon), summing to 53 s.", "VASP, optB86b-vdW relaxation in a fixed cell for the elastic constants, 6 runs (8 atoms, 3,120 k-points): from 28 min to 37 min (both of those: 3 steps) on 16 vCPUs, summing to 3.4 h.", "Together these used 54 vCPU-hours."]}}